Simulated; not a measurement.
{"series": "Ru(CH2CHCHCH2)(PhEt)* → Ru(cyclo[C(CHCH3)CHCHCHCHCH])(CH2CHCHCH2)* + H* (PhEt is ethylbenzene, C8H10) on Ru(0001)", "what_changes": "the layer that covers the face", "about": "These values are gathered from the members' own records, and the series may have further members that aren't given here. A pair of members is compared in the methods that have both. The methods disagree on it if two put it in opposite orders, each by more than any stated margin, and it's otherwise too close to tell if one is within that margin. Signs are counted likewise. A percentage is null where the mean size is within the margin. Agreement between methods doesn't show that they're right.", "quantities": [{"quantity": "the top above the free molecule, in eV", "methods_and_checks": ["Plane-wave PAW DFT. rev-vdW-DF2 made the structures and vibrations, from starts that learned potentials proposed, and r²SCAN+rVV10, optB88-vdW and RPBE are single points on those structures. optB88-vdW is close kin to rev-vdW-DF2, so their agreement shows little. RPBE has no dispersion, so it binds large fragments too weakly, to the slab and to each other. A star marks what is adsorbed. Energies are electronic, with no zero-point energy unless they say so. PET-MAD ran with D3 dispersion. A covered cell keeps its whole layer, and no barrier to getting through that is counted. Against 15 barriers of small molecules on Ru, Rh, Ir and NiAl, derived from measurements (three are those of functionals that match molecular beams, one of them RPBE), the mean absolute error was 0.41 eV (46% of the mean size) in rev-vdW-DF2, 0.50 (55%) in r²SCAN+rVV10, 0.35 (39%) in optB88-vdW and 0.16 (18%) in RPBE. On average rev-vdW-DF2 put the 7 from the gas 0.56 eV (77%) too low, the 5 splittings on the surface 0.29 eV (31%) too low and the 3 recombinations 0.28 eV (22%) too high. In rev-vdW-DF2, 29 differences between them of over 0.2 eV (0.87 on average) were 58% off, and 86% had the right sign. So rev-vdW-DF2 missed our pass mark (0.2 eV and 25%, with differences under 50% off and 85% right in sign). RPBE met it. Trends between faces are barely tested. No measured case had a halogen, a precursor or a large ligand, or was on Mo or a silicide. That check is of clean faces. Among spectators only two values were checked, water's binding among O on Ru and CO's barrier to burning among O on Rh (with 0.44 of a layer, against the measured 0.5), and the mean absolute error was 0.18 eV (20% of the mean size) in rev-vdW-DF2, 0.33 (37%) in r²SCAN+rVV10, 0.18 (21%) in optB88-vdW and 0.27 (30%) in RPBE. These are too few for a pass."], "members": [{"member": "none", "rev-vdW-DF2": -2.93, "r²SCAN+rVV10": -3.45, "optB88-vdW": -2.74, "RPBE": 0.15}, {"member": "PhEt*, 1 in the cell, or 0.6 a nm² (PhEt is ethylbenzene, C8H10)", "note": "Its own record lists doubts.", "r²SCAN+rVV10": -3.03, "optB88-vdW": -2.39, "RPBE": 0.85}, {"member": "PhEt*, 2 in the cell, or 1.3 a nm² (PhEt is ethylbenzene, C8H10)", "note": "Its own record lists doubts.", "rev-vdW-DF2": -2.21, "r²SCAN+rVV10": -2.62, "optB88-vdW": -2.17, "RPBE": 1.42}, {"member": "NH*, 6 in the cell, or 3.8 a nm²", "note": "Its own record lists doubts.", "rev-vdW-DF2": -2.04, "r²SCAN+rVV10": -2.48, "optB88-vdW": -1.86, "RPBE": 1.25}, {"member": "O*, 8 in the cell, or 5.0 a nm²", "note": "Its own record lists doubts.", "rev-vdW-DF2": -2.29, "r²SCAN+rVV10": -2.7, "optB88-vdW": -2.12, "RPBE": 0.95}, {"member": "CO*, 12 in the cell, or 7.5 a nm²", "note": "Its own record lists doubts.", "rev-vdW-DF2": -1.51, "r²SCAN+rVV10": -1.98, "optB88-vdW": -1.17, "RPBE": 3.82}, {"member": "H*, 12 in the cell, or 7.5 a nm²", "note": "Its own record lists doubts.", "rev-vdW-DF2": -2.76, "r²SCAN+rVV10": -3.25, "optB88-vdW": -2.58, "RPBE": 0.35}, {"member": "NH*, 12 in the cell, or 7.5 a nm²", "note": "Its own record lists doubts. ", "rev-vdW-DF2": -1.06, "r²SCAN+rVV10": -1.55, "optB88-vdW": -0.88, "RPBE": 2.73}, {"member": "O*, 12 in the cell, or 7.5 a nm²", "note": "Its own record lists doubts.", "rev-vdW-DF2": -2.1, "r²SCAN+rVV10": -2.51, "optB88-vdW": -2.0, "RPBE": 1.2}, {"member": "H*, 16 in the cell, or 10.1 a nm²", "note": "Its own record lists doubts.", "rev-vdW-DF2": -2.38, "r²SCAN+rVV10": -2.85, "optB88-vdW": -2.19, "RPBE": 0.75}]}]}